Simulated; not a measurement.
{"series": "Capture at the levels of C_Si–v_Si in silicon", "what_changes": "the charge", "about": "These values are gathered from the members' own records, and the series may have further members that aren't given here. A pair of members is compared in the methods that have both. The methods disagree on it if two put it in opposite orders, each by more than any stated margin, and it's otherwise too close to tell if one is within that margin. Signs are counted likewise. A percentage is null where the mean size is within the margin. Agreement between methods doesn't show that they're right.", "quantities": [{"quantity": "the level above the valence band, in eV", "methods_and_checks": ["DFT, in supercells of 120 to 224 sites, with the screened hybrid HSE06, r²SCAN with 1/ε∞ of exact exchange (DD-r²SCAN), the middle-range hybrid HISS and plain r²SCAN. Each has its own band edges and its own curves, along the line between the two charges' minima. A small v is a vacancy. HSE06's levels passed their lab check, missing 55 measured ones, mostly in Si, Ge and GaN, by 0.13 eV on average (10% of the gap), while HISS's and r²SCAN's failed it. HSE06's differences within a host missed by 0.14 eV, nearly their own mean size, its only three in oxides were about 0.4 eV too shallow, and no gate oxide or silicon nitride was checked."], "members": [{"member": "(+1/0)", "note": "Its own record has further notes.", "HSE06": 0.21, "HISS": 0.34, "r²SCAN": 0.06}, {"member": "(0/-1)", "note": "Its own record has further notes.", "HSE06": 0.61, "r²SCAN": 0.42}, {"member": "(-1/-2)", "note": "Its own record has further notes. It's outside the gap in r²SCAN.", "HSE06": 1.02, "DD-r²SCAN": 1.03, "HISS": 1.38, "r²SCAN": 0.79}]}, {"quantity": "the mean of the two charges' relaxation energies, in eV", "methods_and_checks": ["DFT, in supercells of 120 to 224 sites, with the screened hybrid HSE06, r²SCAN with 1/ε∞ of exact exchange (DD-r²SCAN), the middle-range hybrid HISS and plain r²SCAN. Each has its own band edges and its own curves, along the line between the two charges' minima. A small v is a vacancy. These missed their lab check: 20 in HSE06, mostly in GaN, were too large by 0.17 eV on average (53% of their mean), as an offset and not a factor, though changes within a host were good to 28%."], "members": [{"member": "(+1/0)", "note": "Its own record has further notes.", "HSE06": 0.18, "DD-r²SCAN": 0.16, "r²SCAN": 0.14}, {"member": "(0/-1)", "note": "Its own record has further notes. In HSE06 and r²SCAN C_Si–v_Si(-1) changes its electronic state on the way to the conduction band, probably as its remaining hole hops to the carrier's atom.", "HSE06": 0.11, "DD-r²SCAN": 0.11, "HISS": 0.16, "r²SCAN": 0.08}, {"member": "(-1/-2)", "note": "Its own record has further notes.", "DD-r²SCAN": 0.29, "HISS": 0.34, "r²SCAN": 0.22}]}, {"quantity": "the classical barrier to capturing an electron, in eV, where the level is in the gap and the curves give one under 2.5", "methods_and_checks": ["DFT, in supercells of 120 to 224 sites, with the screened hybrid HSE06, r²SCAN with 1/ε∞ of exact exchange (DD-r²SCAN), the middle-range hybrid HISS and plain r²SCAN. Each has its own band edges and its own curves, along the line between the two charges' minima. A small v is a vacancy. These missed their lab check: half of 16 in HSE06 were 0.12 to 2.3 eV where the measured activation energy is under 0.09, so a high one doesn't show that the real capture is slow."], "members": [{"member": "(+1/0)", "note": "Its own record has further notes. HSE06's and r²SCAN's rest on an extended curve."}, {"member": "(0/-1)", "note": "Its own record has further notes. HSE06's, DD-r²SCAN's, HISS's and r²SCAN's rest on an extended curve. In HSE06 and r²SCAN C_Si–v_Si(-1) changes its electronic state on the way to the conduction band, probably as its remaining hole hops to the carrier's atom."}, {"member": "(-1/-2)", "note": "Its own record has further notes.", "HSE06": 0.05, "DD-r²SCAN": 0.05, "HISS": 0.09}]}, {"quantity": "the classical barrier to capturing a hole, in eV, where the level is in the gap and the curves give one under 2.5", "methods_and_checks": ["DFT, in supercells of 120 to 224 sites, with the screened hybrid HSE06, r²SCAN with 1/ε∞ of exact exchange (DD-r²SCAN), the middle-range hybrid HISS and plain r²SCAN. Each has its own band edges and its own curves, along the line between the two charges' minima. A small v is a vacancy. These missed their lab check: half of 16 in HSE06 were 0.12 to 2.3 eV where the measured activation energy is under 0.09, so a high one doesn't show that the real capture is slow."], "members": [{"member": "(+1/0)", "note": "Its own record has further notes.", "HSE06": 0.03, "DD-r²SCAN": 0.01, "r²SCAN": 0.01}, {"member": "(0/-1)", "note": "Its own record has further notes. HSE06's, DD-r²SCAN's, HISS's and r²SCAN's rest on an extended curve."}, {"member": "(-1/-2)", "note": "Its own record has further notes. HSE06's is not found, as too few points count."}]}]}